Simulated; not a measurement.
{"material": "amorphous Zn₀.₇Zr₀.₃O₀.₇₉N₀.₃₄ on GaN", "family": "amorphous insulators on GaN and silicon carbide", "design": {"channel": "GaN", "host": "Zn", "guest": "Zr", "share": 0.3, "nitrogen": 0.3}, "what": "one periodic stack of amorphous Zn₀.₇Zr₀.₃O₀.₇₉N₀.₃₄ and GaN(0001), with two interfaces", "formula": "Ga120Zn44Zr19H18N144O55", "method": "Quenched from the melt with the learned potential PET-MAD, and partly relaxed in r²SCAN with the channel's inner planes held. The barriers use this stack's line-up, HSE06 edges for the channel, and dielectric-dependent PBE0 edges for the vibrating glass. The channel is two mirrored halves, whose backs are capped with hydrogen and face each other across a gap.", "check_against_measurements": {"summary": "Barriers for holes were compared with 18 photoemission values from three groups, mostly of simple oxides on GaN. A change of insulator within one group's values was 0.63 eV off, against 1.03 eV for predicting no change, but among the metal oxides alone it was hardly better than predicting no change. Barriers for electrons failed the same check (1.6 eV off, no better than no change), and oxynitrides, the interface's own dipole and the other properties are unchecked.", "properties": {"barrier for holes": {"bar": "missed, with an error in a change of 0.63 eV, where 0.5 was allowed and predicting no change gives 1.03", "least_change_taken_as_resolved": "0.65 eV"}}, "failed": {"barrier for electrons": "an error in a change of 1.63 eV, against a bar of 0.50 and 1.60 for predicting no change"}}, "known_limit": "Against 12 measured cases on GaN and SiC, ten of this method's conduction edges were within about 0.8 eV, as often high as low. MgO's was about 3 eV too low, and that of an oxide of Al and Ti 1.5 eV too high. So a change in the barrier for electrons between insulators was no better than predicting none.", "caveats": ["By our own rule, a cell is partly crystallised if its cations' strongest Bragg peak is over half a perfect crystal's. Glassy ones have 0.15 to 0.4 of it, and some lie between.", "The hybrid's gaps of these glasses can miss those of real films by about 2 eV either way. Silica's is 9.9 eV against a measured 8.9 (Afanas'ev and Stesmans, 2000), and MgO's barriers on GaN are 2.3 eV for holes and 0.1 for electrons, against a measured 1.2 and 2.8 (Supardan and colleagues, 2019)."], "against_photoemission": "This very pair wasn't compared. In the check's ZnO on GaN, the barrier for holes is 0.71 eV below one group's measured value. Nitrogen moves the valence edge, and this design may miss by another amount.", "quench_ps": 14.1, "partly_crystallised": false, "strongest_bragg_peak_of_the_cations": 0.42, "barriers_ev": {"electrons": -0.166, "holes": 0.144}, "r2scan_gap_at_one_k_point_ev": 1.198, "largest_force_left_ev_angstrom": 0.048, "structure_from_learned_potential": {"lattice_angstrom": [[9.567, 5.524, 0.0], [-9.567, 5.524, 0.0], [0.0, 0.0, 49.314]], "sites_fractional": [["Ga", 0.9993, 0.4982, 0.571], ["Ga", 0.1672, 0.8318, 0.5683], ["Ga", 0.9987, 0.003, 0.5701], ["Ga", 0.1644, 0.3322, 0.5699], ["Ga", 0.3352, 0.6679, 0.5688], ["Ga", 0.33, 0.1649, 0.5676], ["Ga", 0.501, 0.5037, 0.5669], ["Ga", 0.6659, 0.8367, 0.5679], ["Ga", 0.5045, 0.0009, 0.5685], ["Ga", 0.6715, 0.3375, 0.5692], ["Ga", 0.8402, 0.6686, 0.5704], ["Ga", 0.8374, 0.1697, 0.571], ["N", 0.1657, 0.6638, 0.5568], ["N", 0.3355, 0.9982, 0.5558], ["N", 0.165, 0.1675, 0.5552], ["N", 0.3331, 0.5004, 0.5559], ["N", 0.4995, 0.8337, 0.5554], ["N", 0.5027, 0.3361, 0.556], ["N", 0.6711, 0.67, 0.5565], ["N", 0.832, 0.0028, 0.5561], ["N", 0.6702, 0.1695, 0.5568], ["N", 0.8368, 0.5021, 0.5564], ["N", 0.0025, 0.8359, 0.5562], ["N", 0.999, 0.3345, 0.5565], ["Ga", 0.166, 0.6657, 0.5167], ["Ga", 0.3336, 0.9996, 0.5162], ["Ga", 0.1659, 0.1668, 0.5163], ["Ga", 0.3325, 0.4995, 0.5162], ["Ga", 0.4998, 0.8333, 0.516], ["Ga", 0.5006, 0.3334, 0.5162], ["Ga", 0.6681, 0.6674, 0.5164], ["Ga", 0.8339, 0.0012, 0.5166], ["Ga", 0.6679, 0.1672, 0.5168], ["Ga", 0.8343, 0.5005, 0.5167], ["Ga", 0.0002, 0.8341, 0.5166], ["Ga", 0.9996, 0.3334, 0.5169], ["N", 0.0, 0.5, 0.5033], ["N", 0.1667, 0.8333, 0.5033], ["N", 0.0, 0.0, 0.5033], ["N", 0.1667, 0.3333, 0.5033], ["N", 0.3333, 0.6667, 0.5033], ["N", 0.3333, 0.1667, 0.5033], ["N", 0.5, 0.5, 0.5033], ["N", 0.6667, 0.8333, 0.5033], ["N", 0.5, 0.0, 0.5033], ["N", 0.6667, 0.3333, 0.5033], ["N", 0.8333, 0.6667, 0.5033], ["N", 0.8333, 0.1667, 0.5033], ["Ga", 0.0, 0.5, 0.4636], ["Ga", 0.1667, 0.8333, 0.4636], ["Ga", 0.0, 0.0, 0.4636], ["Ga", 0.1667, 0.3333, 0.4636], ["Ga", 0.3333, 0.6667, 0.4636], ["Ga", 0.3333, 0.1667, 0.4636], ["Ga", 0.5, 0.5, 0.4636], ["Ga", 0.6667, 0.8333, 0.4636], ["Ga", 0.5, 0.0, 0.4636], ["Ga", 0.6667, 0.3333, 0.4636], ["Ga", 0.8333, 0.6667, 0.4636], ["Ga", 0.8333, 0.1667, 0.4636], ["N", 0.1667, 0.6667, 0.4506], ["N", 0.3333, 1.0, 0.4506], ["N", 0.1667, 0.1667, 0.4506], ["N", 0.3333, 0.5, 0.4506], ["N", 0.5, 0.8333, 0.4506], ["N", 0.5, 0.3333, 0.4506], ["N", 0.6667, 0.6667, 0.4506], ["N", 0.8333, 1.0, 0.4506], ["N", 0.6667, 0.1667, 0.4506], ["N", 0.8333, 0.5, 0.4506], ["N", 0.0, 0.8333, 0.4506], ["N", 1.0, 0.3333, 0.4506], ["Ga", 0.1667, 0.6667, 0.411], ["Ga", 0.3333, 1.0, 0.411], ["Ga", 0.1667, 0.1667, 0.411], ["Ga", 0.3333, 0.5, 0.411], ["Ga", 0.5, 0.8333, 0.411], ["Ga", 0.5, 0.3333, 0.411], ["Ga", 0.6667, 0.6667, 0.411], ["Ga", 0.8333, 1.0, 0.411], ["Ga", 0.6667, 0.1667, 0.411], ["Ga", 0.8333, 0.5, 0.411], ["Ga", 0.0, 0.8333, 0.411], ["Ga", 1.0, 0.3333, 0.411], ["N", 0.0, 0.5, 0.398], ["N", 0.1667, 0.8333, 0.398], ["N", 0.0, 0.0, 0.398], ["N", 0.1667, 0.3333, 0.398], ["N", 0.3333, 0.6667, 0.398], ["N", 0.3333, 0.1667, 0.398], ["N", 0.5, 0.5, 0.398], ["N", 0.6667, 0.8333, 0.398], ["N", 0.5, 0.0, 0.398], ["N", 0.6667, 0.3333, 0.398], ["N", 0.8333, 0.6667, 0.398], ["N", 0.8333, 0.1667, 0.398], ["Ga", 0.0, 0.5, 0.3583], ["Ga", 0.1667, 0.8333, 0.3583], ["Ga", 0.0, 0.0, 0.3583], ["Ga", 0.1667, 0.3333, 0.3583], ["Ga", 0.3333, 0.6667, 0.3583], ["Ga", 0.3333, 0.1667, 0.3583], ["Ga", 0.5, 0.5, 0.3583], ["Ga", 0.6667, 0.8333, 0.3583], ["Ga", 0.5, 0.0, 0.3583], ["Ga", 0.6667, 0.3333, 0.3583], ["Ga", 0.8333, 0.6667, 0.3583], ["Ga", 0.8333, 0.1667, 0.3583], ["N", 0.1667, 0.6667, 0.3453], ["N", 0.3333, 1.0, 0.3453], ["N", 0.1667, 0.1667, 0.3453], ["N", 0.3333, 0.5, 0.3453], ["N", 0.5, 0.8333, 0.3453], ["N", 0.5, 0.3333, 0.3453], ["N", 0.6667, 0.6667, 0.3453], ["N", 0.8333, 1.0, 0.3453], ["N", 0.6667, 0.1667, 0.3453], ["N", 0.8333, 0.5, 0.3453], ["N", 0.0, 0.8333, 0.3453], ["N", 1.0, 0.3333, 0.3453], ["H", 0.3333, 1.0, 0.3246], ["H", 0.1667, 0.1667, 0.3246], ["H", 0.3333, 0.5, 0.3246], ["H", 0.5, 0.8333, 0.3246], ["H", 0.6667, 0.6667, 0.3246], ["H", 0.6667, 0.1667, 0.3246], ["H", 0.8333, 0.5, 0.3246], ["H", 0.0, 0.8333, 0.3246], ["H", 1.0, 0.3333, 0.3246], ["Ga", 0.0016, 0.4993, 0.9981], ["Ga", 0.1652, 0.8333, 0.0001], ["Ga", 0.9981, 0.0014, 0.0015], ["Ga", 0.1691, 0.3384, 0.0008], ["Ga", 0.3384, 0.6722, 0.9974], ["Ga", 0.3317, 0.1669, 0.9988], ["Ga", 0.5004, 0.5026, 0.0026], ["Ga", 0.6658, 0.8338, 0.0002], ["Ga", 0.504, 0.0002, 0.9982], ["Ga", 0.6616, 0.3313, 0.0008], ["Ga", 0.8331, 0.6656, 0.0024], ["Ga", 0.8361, 0.1719, 0.0005], ["N", 0.1683, 0.6681, 0.0116], ["N", 0.334, 0.0003, 0.0116], ["N", 0.1672, 0.1669, 0.0132], ["N", 0.3366, 0.5073, 0.0132], ["N", 0.4999, 0.8351, 0.0129], ["N", 0.4967, 0.3326, 0.013], ["N", 0.6678, 0.6676, 0.0139], ["N", 0.8323, 0.0006, 0.0136], ["N", 0.6641, 0.1674, 0.0131], ["N", 0.8322, 0.497, 0.0125], ["N", 0.0004, 0.8341, 0.013], ["N", 0.0025, 0.3381, 0.014], ["Ga", 0.1672, 0.6662, 0.0519], ["Ga", 0.3341, 0.0003, 0.052], ["Ga", 0.1672, 0.1671, 0.0527], ["Ga", 0.3332, 0.5015, 0.0528], ["Ga", 0.4994, 0.8334, 0.0523], ["Ga", 0.4994, 0.3326, 0.0529], ["Ga", 0.6669, 0.6674, 0.0533], ["Ga", 0.833, 0.0002, 0.0529], ["Ga", 0.6661, 0.1661, 0.0526], ["Ga", 0.8339, 0.4989, 0.0526], ["Ga", 0.0008, 0.8339, 0.053], ["Ga", 0.0002, 0.3341, 0.0528], ["N", 0.0, 0.5, 0.0656], ["N", 0.1667, 0.8333, 0.0656], ["N", 0.0, 0.0, 0.0656], ["N", 0.1667, 0.3333, 0.0656], ["N", 0.3333, 0.6667, 0.0656], ["N", 0.3333, 0.1667, 0.0656], ["N", 0.5, 0.5, 0.0656], ["N", 0.6667, 0.8333, 0.0656], ["N", 0.5, 0.0, 0.0656], ["N", 0.6667, 0.3333, 0.0656], ["N", 0.8333, 0.6667, 0.0656], ["N", 0.8333, 0.1667, 0.0656], ["Ga", 0.0, 0.5, 0.1053], ["Ga", 0.1667, 0.8333, 0.1053], ["Ga", 0.0, 0.0, 0.1053], ["Ga", 0.1667, 0.3333, 0.1053], ["Ga", 0.3333, 0.6667, 0.1053], ["Ga", 0.3333, 0.1667, 0.1053], ["Ga", 0.5, 0.5, 0.1053], ["Ga", 0.6667, 0.8333, 0.1053], ["Ga", 0.5, 0.0, 0.1053], ["Ga", 0.6667, 0.3333, 0.1053], ["Ga", 0.8333, 0.6667, 0.1053], ["Ga", 0.8333, 0.1667, 0.1053], ["N", 0.1667, 0.6667, 0.1183], ["N", 0.3333, 1.0, 0.1183], ["N", 0.1667, 0.1667, 0.1183], ["N", 0.3333, 0.5, 0.1183], ["N", 0.5, 0.8333, 0.1183], ["N", 0.5, 0.3333, 0.1183], ["N", 0.6667, 0.6667, 0.1183], ["N", 0.8333, 1.0, 0.1183], ["N", 0.6667, 0.1667, 0.1183], ["N", 0.8333, 0.5, 0.1183], ["N", 0.0, 0.8333, 0.1183], ["N", 1.0, 0.3333, 0.1183], ["Ga", 0.1667, 0.6667, 0.158], ["Ga", 0.3333, 1.0, 0.158], ["Ga", 0.1667, 0.1667, 0.158], ["Ga", 0.3333, 0.5, 0.158], ["Ga", 0.5, 0.8333, 0.158], ["Ga", 0.5, 0.3333, 0.158], ["Ga", 0.6667, 0.6667, 0.158], ["Ga", 0.8333, 1.0, 0.158], ["Ga", 0.6667, 0.1667, 0.158], ["Ga", 0.8333, 0.5, 0.158], ["Ga", 0.0, 0.8333, 0.158], ["Ga", 1.0, 0.3333, 0.158], ["N", 0.0, 0.5, 0.171], ["N", 0.1667, 0.8333, 0.171], ["N", 0.0, 0.0, 0.171], ["N", 0.1667, 0.3333, 0.171], ["N", 0.3333, 0.6667, 0.171], ["N", 0.3333, 0.1667, 0.171], ["N", 0.5, 0.5, 0.171], ["N", 0.6667, 0.8333, 0.171], ["N", 0.5, 0.0, 0.171], ["N", 0.6667, 0.3333, 0.171], ["N", 0.8333, 0.6667, 0.171], ["N", 0.8333, 0.1667, 0.171], ["Ga", 0.0, 0.5, 0.2107], ["Ga", 0.1667, 0.8333, 0.2107], ["Ga", 0.0, 0.0, 0.2107], ["Ga", 0.1667, 0.3333, 0.2107], ["Ga", 0.3333, 0.6667, 0.2107], ["Ga", 0.3333, 0.1667, 0.2107], ["Ga", 0.5, 0.5, 0.2107], ["Ga", 0.6667, 0.8333, 0.2107], ["Ga", 0.5, 0.0, 0.2107], ["Ga", 0.6667, 0.3333, 0.2107], ["Ga", 0.8333, 0.6667, 0.2107], ["Ga", 0.8333, 0.1667, 0.2107], ["N", 0.1667, 0.6667, 0.2236], ["N", 0.3333, 1.0, 0.2236], ["N", 0.1667, 0.1667, 0.2236], ["N", 0.3333, 0.5, 0.2236], ["N", 0.5, 0.8333, 0.2236], ["N", 0.5, 0.3333, 0.2236], ["N", 0.6667, 0.6667, 0.2236], ["N", 0.8333, 1.0, 0.2236], ["N", 0.6667, 0.1667, 0.2236], ["N", 0.8333, 0.5, 0.2236], ["N", 0.0, 0.8333, 0.2236], ["N", 1.0, 0.3333, 0.2236], ["H", 0.3333, 1.0, 0.2443], ["H", 0.1667, 0.1667, 0.2443], ["H", 0.3333, 0.5, 0.2443], ["H", 0.5, 0.8333, 0.2443], ["H", 0.6667, 0.6667, 0.2443], ["H", 0.6667, 0.1667, 0.2443], ["H", 0.8333, 0.5, 0.2443], ["H", 0.0, 0.8333, 0.2443], ["H", 1.0, 0.3333, 0.2443], ["Zr", 0.2685, 0.9219, 0.8148], ["Zn", 0.4499, 0.0055, 0.6716], ["O", 0.8574, 0.803, 0.9171], ["O", 0.6565, 0.8311, 0.6064], ["Zn", 0.1587, 0.1723, 0.952], ["O", 0.6683, 0.8344, 0.7803], ["Zn", 0.9955, 0.8364, 0.9452], ["Zn", 0.098, 0.6376, 0.7531], ["Zn", 0.3355, 0.4998, 0.6204], ["N", 0.6461, 0.3416, 0.7842], ["O", 0.0273, 0.086, 0.7658], ["O", 0.4061, 0.8426, 0.9005], ["O", 0.8365, 0.1732, 0.6097], ["O", 0.8065, 0.4694, 0.6652], ["Zn", 0.6381, 0.1814, 0.7998], ["Zr", 0.8512, 0.505, 0.7967], ["Zn", 0.7834, 0.2962, 0.6841], ["O", 0.8353, 0.6603, 0.964], ["N", 0.1779, 0.3426, 0.9632], ["Zn", 0.1686, 0.6669, 0.9477], ["Zr", 0.5149, 0.846, 0.935], ["O", 0.0864, 0.9058, 0.7253], ["O", 0.5221, 0.4225, 0.8482], ["O", 0.788, 0.0234, 0.721], ["Zn", 0.5932, 0.5569, 0.7047], ["Zr", 0.0814, 0.0565, 0.8464], ["Zn", 0.9895, 0.0352, 0.73], ["Zn", 0.8248, 0.0078, 0.951], ["Zn", 0.5097, 0.8788, 0.7839], ["O", 0.2606, 0.7636, 0.8386], ["O", 0.7781, 0.7261, 0.7041], ["Zn", 0.5881, 0.9861, 0.8404], ["Zn", 0.4926, 0.3299, 0.6124], ["O", 0.3542, 0.3942, 0.9131], ["Zn", 0.6855, 0.6787, 0.6157], ["Zn", 0.2219, 0.5308, 0.7895], ["N", 0.3481, 0.0397, 0.7002], ["N", 0.0191, 0.8073, 0.6601], ["N", 0.3298, 0.1655, 0.9586], ["N", 0.3873, 0.8249, 0.6589], ["Zr", 0.2928, 0.947, 0.7383], ["O", 0.2081, 0.8488, 0.7789], ["O", 0.1051, 0.5858, 0.6551], ["Zn", 0.247, 0.7304, 0.6295], ["N", 0.0016, 0.5042, 0.9584], ["O", 0.7934, 0.1493, 0.7802], ["Zn", 0.4048, 0.7551, 0.7346], ["O", 0.2345, 0.2153, 0.8657], ["O", 0.9495, 0.0723, 0.8189], ["O", 0.6069, 0.1824, 0.6593], ["Zn", 0.7469, 0.6775, 0.8302], ["Zr", 0.2187, 0.209, 0.7827], ["Zn", 0.5254, 0.8422, 0.6319], ["Zn", 0.8512, 0.8138, 0.6677], ["O", 0.8997, 0.5979, 0.7539], ["Zr", 0.4731, 0.3476, 0.9386], ["Zn", 0.4959, 0.3121, 0.7598], ["O", 0.2462, 0.4499, 0.6577], ["Zr", 0.562, 0.6269, 0.7678], ["Zn", 0.1669, 0.1692, 0.62], ["O", 0.2403, 0.1036, 0.8126], ["Zr", 0.9585, 0.2665, 0.8175], ["N", 0.9922, 0.011, 0.6081], ["Zn", 0.9157, 0.7338, 0.7276], ["O", 0.7333, 0.0002, 0.9149], ["N", 0.084, 0.6367, 0.8892], ["O", 0.7886, 0.2997, 0.905], ["O", 0.955, 0.0198, 0.8781], ["Zr", 0.6857, 0.6779, 0.9403], ["O", 0.5116, 0.9987, 0.6071], ["Zn", 0.0092, 0.3339, 0.9494], ["O", 0.2291, 0.1513, 0.6575], ["Zr", 0.6961, 0.1087, 0.7422], ["N", 0.4969, 0.3878, 0.6849], ["N", 0.6888, 0.266, 0.7194], ["O", 0.1739, 0.83, 0.6071], ["O", 0.0285, 0.0714, 0.6939], ["Zn", 0.2412, 0.6985, 0.6852], ["N", 0.4941, 0.9616, 0.7485], ["N", 0.1612, 0.338, 0.6079], ["O", 0.5134, 0.5054, 0.9634], ["O", 0.9933, 0.4934, 0.6095], ["Zn", 0.8273, 0.4844, 0.9511], ["O", 0.694, 0.6043, 0.7948], ["O", 0.9958, 0.9975, 0.9626], ["Zn", 0.4999, 0.2308, 0.7039], ["N", 0.6729, 0.7118, 0.8602], ["Zr", 0.9379, 0.604, 0.6393], ["O", 0.0355, 0.2622, 0.912], ["Zn", 0.7429, 0.4305, 0.7399], ["O", 0.3947, 0.6645, 0.7771], ["Zn", 0.3222, 0.3427, 0.6699], ["Zn", 0.6718, 0.8401, 0.701], ["Zn", 0.5454, 0.4028, 0.8114], ["Zn", 0.6785, 0.1742, 0.9488], ["Zr", 0.0556, 0.3843, 0.6369], ["Zn", 0.0143, 0.8646, 0.621], ["Zn", 0.8451, 0.9948, 0.7845], ["O", 0.6288, 0.4925, 0.9131], ["Zr", 0.1815, 0.3406, 0.8824], ["Zn", 0.0309, 0.7002, 0.8567], ["N", 0.2247, 0.7276, 0.7238], ["N", 0.3478, 0.6849, 0.9573], ["Zr", 0.8563, 0.1778, 0.8885], ["O", 0.3508, 0.672, 0.6065], ["N", 0.5075, 0.0011, 0.9585], ["O", 0.5749, 0.7115, 0.9105], ["N", 0.8393, 0.1791, 0.963], ["Zn", 0.8731, 0.0814, 0.6779], ["O", 0.5081, 0.5111, 0.607], ["O", 0.0427, 0.5198, 0.7863], ["Zn", 0.3401, 0.0023, 0.9513], ["O", 0.6687, 0.3406, 0.6077], ["Zr", 0.5269, 0.5335, 0.8789], ["O", 0.7177, 0.0128, 0.8638], ["O", 0.3316, 0.5459, 0.8729], ["N", 0.3301, 0.1638, 0.6059], ["O", 0.824, 0.3376, 0.8205], ["N", 0.6631, 0.8224, 0.962], ["O", 0.1588, 0.8361, 0.9599], ["Zn", 0.9322, 0.4724, 0.8975], ["Zn", 0.6737, 0.177, 0.6225], ["N", 0.4901, 0.9996, 0.8126], ["O", 0.1482, 0.3409, 0.7997], ["Zr", 0.7621, 0.8659, 0.8872], ["Zr", 0.1515, 0.9923, 0.6824], ["O", 0.112, 0.894, 0.8449], ["O", 0.9204, 0.2639, 0.6669], ["O", 0.4071, 0.4077, 0.7828], ["O", 0.5373, 0.6965, 0.7267], ["Zr", 0.28, 0.7001, 0.8751], ["Zn", 0.8268, 0.9957, 0.6244], ["Zn", 0.3467, 0.0101, 0.6161], ["N", 0.8494, 0.6714, 0.6094], ["Zn", 0.3201, 0.5051, 0.9467], ["O", 0.6447, 0.334, 0.9608], ["O", 0.3196, 0.1471, 0.7552], ["N", 0.7366, 0.899, 0.6619], ["Zn", 0.6112, 0.3671, 0.6586], ["N", 0.0087, 0.2939, 0.8579], ["O", 0.8931, 0.6261, 0.8293], ["O", 0.603, 0.4995, 0.742]]}, "structure_after_r2scan": {"lattice_angstrom": [[9.567, 5.524, 0.0], [-9.567, 5.524, 0.0], [0.0, 0.0, 49.314]], "sites_fractional": [["Ga", 0.9986, 0.4966, 0.5708], ["Ga", 0.1674, 0.8303, 0.5685], ["Ga", 0.9987, 0.0015, 0.57], ["Ga", 0.1639, 0.3311, 0.57], ["Ga", 0.3343, 0.6661, 0.5691], ["Ga", 0.3297, 0.1642, 0.5681], ["Ga", 0.5005, 0.5027, 0.5672], ["Ga", 0.6642, 0.8348, 0.5682], ["Ga", 0.5036, 0.999, 0.569], ["Ga", 0.6707, 0.3359, 0.5693], ["Ga", 0.8394, 0.6668, 0.5702], ["Ga", 0.8365, 0.1687, 0.5708], ["N", 0.165, 0.6625, 0.5567], ["N", 0.3351, 0.9977, 0.556], ["N", 0.1649, 0.1666, 0.5553], ["N", 0.3328, 0.4991, 0.5558], ["N", 0.4987, 0.8324, 0.5554], ["N", 0.5021, 0.335, 0.5561], ["N", 0.6705, 0.6689, 0.5565], ["N", 0.8312, 0.0013, 0.5562], ["N", 0.6694, 0.1681, 0.5568], ["N", 0.8361, 0.5003, 0.5563], ["N", 0.0026, 0.8346, 0.5562], ["N", 0.9987, 0.3332, 0.5563], ["Ga", 0.166, 0.6656, 0.5168], ["Ga", 0.3336, 0.9995, 0.5164], ["Ga", 0.166, 0.1668, 0.5164], ["Ga", 0.3325, 0.4994, 0.5164], ["Ga", 0.4997, 0.8333, 0.5161], ["Ga", 0.5005, 0.3334, 0.5163], ["Ga", 0.668, 0.6674, 0.5165], ["Ga", 0.8336, 0.001, 0.5167], ["Ga", 0.6676, 0.167, 0.5168], ["Ga", 0.8342, 0.5003, 0.5167], ["Ga", 0.0003, 0.8339, 0.5167], ["Ga", 0.9997, 0.3333, 0.5169], ["N", 0.0, 0.5, 0.5033], ["N", 0.1667, 0.8333, 0.5033], ["N", 0.0, 0.0, 0.5033], ["N", 0.1667, 0.3333, 0.5033], ["N", 0.3333, 0.6667, 0.5033], ["N", 0.3333, 0.1667, 0.5033], ["N", 0.5, 0.5, 0.5033], ["N", 0.6667, 0.8333, 0.5033], ["N", 0.5, 0.0, 0.5033], ["N", 0.6667, 0.3333, 0.5033], ["N", 0.8333, 0.6667, 0.5033], ["N", 0.8333, 0.1667, 0.5033], ["Ga", 0.0, 0.5, 0.4636], ["Ga", 0.1667, 0.8333, 0.4636], ["Ga", 0.0, 0.0, 0.4636], ["Ga", 0.1667, 0.3333, 0.4636], ["Ga", 0.3333, 0.6667, 0.4636], ["Ga", 0.3333, 0.1667, 0.4636], ["Ga", 0.5, 0.5, 0.4636], ["Ga", 0.6667, 0.8333, 0.4636], ["Ga", 0.5, 0.0, 0.4636], ["Ga", 0.6667, 0.3333, 0.4636], ["Ga", 0.8333, 0.6667, 0.4636], ["Ga", 0.8333, 0.1667, 0.4636], ["N", 0.1667, 0.6667, 0.4506], ["N", 0.3333, 1.0, 0.4506], ["N", 0.1667, 0.1667, 0.4506], ["N", 0.3333, 0.5, 0.4506], ["N", 0.5, 0.8333, 0.4506], ["N", 0.5, 0.3333, 0.4506], ["N", 0.6667, 0.6667, 0.4506], ["N", 0.8333, 1.0, 0.4506], ["N", 0.6667, 0.1667, 0.4506], ["N", 0.8333, 0.5, 0.4506], ["N", 0.0, 0.8333, 0.4506], ["N", 1.0, 0.3333, 0.4506], ["Ga", 0.1667, 0.6667, 0.411], ["Ga", 0.3333, 1.0, 0.411], ["Ga", 0.1667, 0.1667, 0.411], ["Ga", 0.3333, 0.5, 0.411], ["Ga", 0.5, 0.8333, 0.411], ["Ga", 0.5, 0.3333, 0.411], ["Ga", 0.6667, 0.6667, 0.411], ["Ga", 0.8333, 1.0, 0.411], ["Ga", 0.6667, 0.1667, 0.411], ["Ga", 0.8333, 0.5, 0.411], ["Ga", 0.0, 0.8333, 0.411], ["Ga", 1.0, 0.3333, 0.411], ["N", 0.0, 0.5, 0.398], ["N", 0.1667, 0.8333, 0.398], ["N", 0.0, 0.0, 0.398], ["N", 0.1667, 0.3333, 0.398], ["N", 0.3333, 0.6667, 0.398], ["N", 0.3333, 0.1667, 0.398], ["N", 0.5, 0.5, 0.398], ["N", 0.6667, 0.8333, 0.398], ["N", 0.5, 0.0, 0.398], ["N", 0.6667, 0.3333, 0.398], ["N", 0.8333, 0.6667, 0.398], ["N", 0.8333, 0.1667, 0.398], ["Ga", 0.0, 0.5, 0.3583], ["Ga", 0.1667, 0.8333, 0.3583], ["Ga", 0.0, 0.0, 0.3583], ["Ga", 0.1667, 0.3333, 0.3583], ["Ga", 0.3333, 0.6667, 0.3583], ["Ga", 0.3333, 0.1667, 0.3583], ["Ga", 0.5, 0.5, 0.3583], ["Ga", 0.6667, 0.8333, 0.3583], ["Ga", 0.5, 0.0, 0.3583], ["Ga", 0.6667, 0.3333, 0.3583], ["Ga", 0.8333, 0.6667, 0.3583], ["Ga", 0.8333, 0.1667, 0.3583], ["N", 0.1667, 0.6667, 0.3453], ["N", 0.3333, 1.0, 0.3453], ["N", 0.1667, 0.1667, 0.3453], ["N", 0.3333, 0.5, 0.3453], ["N", 0.5, 0.8333, 0.3453], ["N", 0.5, 0.3333, 0.3453], ["N", 0.6667, 0.6667, 0.3453], ["N", 0.8333, 1.0, 0.3453], ["N", 0.6667, 0.1667, 0.3453], ["N", 0.8333, 0.5, 0.3453], ["N", 0.0, 0.8333, 0.3453], ["N", 1.0, 0.3333, 0.3453], ["H", 0.3333, 1.0, 0.3246], ["H", 0.1667, 0.1667, 0.3246], ["H", 0.3333, 0.5, 0.3246], ["H", 0.5, 0.8333, 0.3246], ["H", 0.6667, 0.6667, 0.3246], ["H", 0.6667, 0.1667, 0.3246], ["H", 0.8333, 0.5, 0.3246], ["H", 0.0, 0.8333, 0.3246], ["H", 1.0, 0.3333, 0.3246], ["Ga", 0.0009, 0.4977, 0.9978], ["Ga", 0.1641, 0.8322, 0.9997], ["Ga", 0.9971, 0.0002, 0.0011], ["Ga", 0.1684, 0.3371, 0.0005], ["Ga", 0.3371, 0.6709, 0.9971], ["Ga", 0.3306, 0.1654, 0.9984], ["Ga", 0.4995, 0.5014, 0.0023], ["Ga", 0.6647, 0.8324, 0.9997], ["Ga", 0.5051, 0.0006, 0.9976], ["Ga", 0.6604, 0.3297, 0.0004], ["Ga", 0.8324, 0.6652, 0.0023], ["Ga", 0.8351, 0.1707, 0.0001], ["N", 0.1674, 0.6671, 0.0115], ["N", 0.3339, 0.9992, 0.0113], ["N", 0.1665, 0.1657, 0.013], ["N", 0.3362, 0.5066, 0.0131], ["N", 0.4992, 0.8345, 0.0126], ["N", 0.4957, 0.3315, 0.0129], ["N", 0.6669, 0.6665, 0.0138], ["N", 0.8315, 0.9994, 0.0134], ["N", 0.6639, 0.1669, 0.013], ["N", 0.8315, 0.4961, 0.0124], ["N", 1.0, 0.8333, 0.013], ["N", 0.002, 0.3369, 0.0139], ["Ga", 0.1671, 0.6662, 0.0518], ["Ga", 0.3342, 0.0001, 0.0518], ["Ga", 0.1671, 0.1669, 0.0525], ["Ga", 0.3332, 0.5016, 0.0526], ["Ga", 0.4993, 0.8334, 0.0521], ["Ga", 0.4992, 0.3325, 0.0528], ["Ga", 0.6667, 0.6673, 0.0532], ["Ga", 0.8328, 0.0, 0.0527], ["Ga", 0.666, 0.166, 0.0525], ["Ga", 0.8336, 0.4986, 0.0524], ["Ga", 0.0007, 0.8339, 0.0529], ["Ga", 0.0002, 0.334, 0.0527], ["N", 0.0, 0.5, 0.0656], ["N", 0.1667, 0.8333, 0.0656], ["N", 0.0, 0.0, 0.0656], ["N", 0.1667, 0.3333, 0.0656], ["N", 0.3333, 0.6667, 0.0656], ["N", 0.3333, 0.1667, 0.0656], ["N", 0.5, 0.5, 0.0656], ["N", 0.6667, 0.8333, 0.0656], ["N", 0.5, 0.0, 0.0656], ["N", 0.6667, 0.3333, 0.0656], ["N", 0.8333, 0.6667, 0.0656], ["N", 0.8333, 0.1667, 0.0656], ["Ga", 0.0, 0.5, 0.1053], ["Ga", 0.1667, 0.8333, 0.1053], ["Ga", 0.0, 0.0, 0.1053], ["Ga", 0.1667, 0.3333, 0.1053], ["Ga", 0.3333, 0.6667, 0.1053], ["Ga", 0.3333, 0.1667, 0.1053], ["Ga", 0.5, 0.5, 0.1053], ["Ga", 0.6667, 0.8333, 0.1053], ["Ga", 0.5, 0.0, 0.1053], ["Ga", 0.6667, 0.3333, 0.1053], ["Ga", 0.8333, 0.6667, 0.1053], ["Ga", 0.8333, 0.1667, 0.1053], ["N", 0.1667, 0.6667, 0.1183], ["N", 0.3333, 1.0, 0.1183], ["N", 0.1667, 0.1667, 0.1183], ["N", 0.3333, 0.5, 0.1183], ["N", 0.5, 0.8333, 0.1183], ["N", 0.5, 0.3333, 0.1183], ["N", 0.6667, 0.6667, 0.1183], ["N", 0.8333, 1.0, 0.1183], ["N", 0.6667, 0.1667, 0.1183], ["N", 0.8333, 0.5, 0.1183], ["N", 0.0, 0.8333, 0.1183], ["N", 1.0, 0.3333, 0.1183], ["Ga", 0.1667, 0.6667, 0.158], ["Ga", 0.3333, 1.0, 0.158], ["Ga", 0.1667, 0.1667, 0.158], ["Ga", 0.3333, 0.5, 0.158], ["Ga", 0.5, 0.8333, 0.158], ["Ga", 0.5, 0.3333, 0.158], ["Ga", 0.6667, 0.6667, 0.158], ["Ga", 0.8333, 1.0, 0.158], ["Ga", 0.6667, 0.1667, 0.158], ["Ga", 0.8333, 0.5, 0.158], ["Ga", 0.0, 0.8333, 0.158], ["Ga", 1.0, 0.3333, 0.158], ["N", 0.0, 0.5, 0.171], ["N", 0.1667, 0.8333, 0.171], ["N", 0.0, 0.0, 0.171], ["N", 0.1667, 0.3333, 0.171], ["N", 0.3333, 0.6667, 0.171], ["N", 0.3333, 0.1667, 0.171], ["N", 0.5, 0.5, 0.171], ["N", 0.6667, 0.8333, 0.171], ["N", 0.5, 0.0, 0.171], ["N", 0.6667, 0.3333, 0.171], ["N", 0.8333, 0.6667, 0.171], ["N", 0.8333, 0.1667, 0.171], ["Ga", 0.0, 0.5, 0.2107], ["Ga", 0.1667, 0.8333, 0.2107], ["Ga", 0.0, 0.0, 0.2107], ["Ga", 0.1667, 0.3333, 0.2107], ["Ga", 0.3333, 0.6667, 0.2107], ["Ga", 0.3333, 0.1667, 0.2107], ["Ga", 0.5, 0.5, 0.2107], ["Ga", 0.6667, 0.8333, 0.2107], ["Ga", 0.5, 0.0, 0.2107], ["Ga", 0.6667, 0.3333, 0.2107], ["Ga", 0.8333, 0.6667, 0.2107], ["Ga", 0.8333, 0.1667, 0.2107], ["N", 0.1667, 0.6667, 0.2236], ["N", 0.3333, 1.0, 0.2236], ["N", 0.1667, 0.1667, 0.2236], ["N", 0.3333, 0.5, 0.2236], ["N", 0.5, 0.8333, 0.2236], ["N", 0.5, 0.3333, 0.2236], ["N", 0.6667, 0.6667, 0.2236], ["N", 0.8333, 1.0, 0.2236], ["N", 0.6667, 0.1667, 0.2236], ["N", 0.8333, 0.5, 0.2236], ["N", 0.0, 0.8333, 0.2236], ["N", 1.0, 0.3333, 0.2236], ["H", 0.3333, 1.0, 0.2443], ["H", 0.1667, 0.1667, 0.2443], ["H", 0.3333, 0.5, 0.2443], ["H", 0.5, 0.8333, 0.2443], ["H", 0.6667, 0.6667, 0.2443], ["H", 0.6667, 0.1667, 0.2443], ["H", 0.8333, 0.5, 0.2443], ["H", 0.0, 0.8333, 0.2443], ["H", 1.0, 0.3333, 0.2443], ["Zr", 0.257, 0.9098, 0.8151], ["Zn", 0.4478, 0.9974, 0.6723], ["O", 0.8549, 0.7986, 0.9166], ["O", 0.6556, 0.8284, 0.6065], ["Zn", 0.1578, 0.1692, 0.9516], ["O", 0.662, 0.8235, 0.7797], ["Zn", 0.9934, 0.834, 0.9447], ["Zn", 0.093, 0.6358, 0.7551], ["Zn", 0.3361, 0.4989, 0.6211], ["N", 0.6386, 0.3313, 0.7835], ["O", 0.0173, 0.0759, 0.7643], ["O", 0.405, 0.837, 0.8998], ["O", 0.836, 0.1717, 0.6095], ["O", 0.8039, 0.4622, 0.6651], ["Zn", 0.6292, 0.1728, 0.8008], ["Zr", 0.8416, 0.4951, 0.7975], ["Zn", 0.7825, 0.2916, 0.6849], ["O", 0.8337, 0.6602, 0.964], ["N", 0.1793, 0.3408, 0.9629], ["Zn", 0.1658, 0.6639, 0.947], ["Zr", 0.5121, 0.8444, 0.9346], ["O", 0.0806, 0.8962, 0.725], ["O", 0.5197, 0.4189, 0.8481], ["O", 0.7765, 0.0167, 0.7204], ["Zn", 0.5885, 0.548, 0.7049], ["Zr", 0.0749, 0.0477, 0.8464], ["Zn", 0.9719, 0.021, 0.7289], ["Zn", 0.8226, 0.0053, 0.9506], ["Zn", 0.5026, 0.8688, 0.7841], ["O", 0.2458, 0.7489, 0.839], ["O", 0.7718, 0.718, 0.7045], ["Zn", 0.5774, 0.9797, 0.8411], ["Zn", 0.4926, 0.3291, 0.6134], ["O", 0.3529, 0.3916, 0.913], ["Zn", 0.6878, 0.6781, 0.6161], ["Zn", 0.2137, 0.5221, 0.7899], ["N", 0.3434, 0.0319, 0.7004], ["N", 0.0152, 0.8002, 0.6598], ["N", 0.3294, 0.1626, 0.9581], ["N", 0.3863, 0.8151, 0.6603], ["Zr", 0.2856, 0.9379, 0.7381], ["O", 0.197, 0.8336, 0.7793], ["O", 0.1042, 0.5828, 0.6543], ["Zn", 0.255, 0.7331, 0.6297], ["N", 0.9994, 0.5004, 0.9581], ["O", 0.7864, 0.1386, 0.7811], ["Zn", 0.3957, 0.745, 0.7347], ["O", 0.2295, 0.2055, 0.8658], ["O", 0.9463, 0.0648, 0.8183], ["O", 0.6059, 0.1743, 0.6596], ["Zn", 0.7384, 0.6666, 0.8306], ["Zr", 0.2052, 0.1953, 0.7825], ["Zn", 0.5423, 0.836, 0.6384], ["Zn", 0.8477, 0.8111, 0.6684], ["O", 0.893, 0.5897, 0.7549], ["Zr", 0.4725, 0.3457, 0.9384], ["Zn", 0.4844, 0.3011, 0.7596], ["O", 0.244, 0.4472, 0.658], ["Zr", 0.5528, 0.6163, 0.768], ["Zn", 0.1651, 0.1677, 0.6208], ["O", 0.2267, 0.0884, 0.8124], ["Zr", 0.9492, 0.2576, 0.8165], ["N", 0.9927, 0.0069, 0.608], ["Zn", 0.9096, 0.7236, 0.7279], ["O", 0.7279, 0.9962, 0.9146], ["N", 0.0799, 0.6296, 0.8908], ["O", 0.7824, 0.2903, 0.9061], ["O", 0.949, 0.0175, 0.8783], ["Zr", 0.6835, 0.6749, 0.94], ["O", 0.5098, 0.9973, 0.6071], ["Zn", 0.009, 0.3298, 0.949], ["O", 0.2161, 0.1446, 0.6589], ["Zr", 0.6884, 0.1011, 0.7431], ["N", 0.4925, 0.3797, 0.6848], ["N", 0.6848, 0.2587, 0.7197], ["O", 0.175, 0.8276, 0.6072], ["O", 0.9953, 0.0322, 0.6919], ["Zn", 0.2341, 0.688, 0.6856], ["N", 0.4868, 0.9525, 0.7487], ["N", 0.1607, 0.3363, 0.608], ["O", 0.5122, 0.5038, 0.9633], ["O", 0.9901, 0.4877, 0.6091], ["Zn", 0.8259, 0.4848, 0.9518], ["O", 0.6854, 0.5923, 0.7953], ["O", 0.9945, 0.9948, 0.9624], ["Zn", 0.4955, 0.2235, 0.7046], ["N", 0.6661, 0.709, 0.8601], ["Zr", 0.9348, 0.5979, 0.6392], ["O", 0.0327, 0.2586, 0.9114], ["Zn", 0.7336, 0.4191, 0.7416], ["O", 0.3871, 0.6545, 0.7777], ["Zn", 0.3177, 0.3376, 0.6703], ["Zn", 0.6625, 0.8286, 0.702], ["Zn", 0.5359, 0.3934, 0.8108], ["Zn", 0.6823, 0.1769, 0.9461], ["Zr", 0.0535, 0.3811, 0.6367], ["Zn", 0.0147, 0.8604, 0.6209], ["Zn", 0.8381, 0.9829, 0.7845], ["O", 0.6279, 0.4883, 0.9128], ["Zr", 0.1783, 0.3332, 0.8818], ["Zn", 0.0234, 0.6894, 0.8579], ["N", 0.2151, 0.7179, 0.7243], ["N", 0.3455, 0.6825, 0.957], ["Zr", 0.8546, 0.1742, 0.8876], ["O", 0.3471, 0.6662, 0.6063], ["N", 0.5105, 0.0027, 0.9578], ["O", 0.5717, 0.707, 0.9105], ["N", 0.8375, 0.1764, 0.9627], ["Zn", 0.8549, 0.0714, 0.6767], ["O", 0.5088, 0.5101, 0.607], ["O", 0.0311, 0.5056, 0.7879], ["Zn", 0.3399, 0.999, 0.9513], ["O", 0.6669, 0.336, 0.6075], ["Zr", 0.5232, 0.5285, 0.8787], ["O", 0.7152, 0.0109, 0.863], ["O", 0.3266, 0.5388, 0.8724], ["N", 0.3286, 0.1628, 0.6065], ["O", 0.8121, 0.3247, 0.8211], ["N", 0.6614, 0.8199, 0.9616], ["O", 0.1564, 0.834, 0.9597], ["Zn", 0.9256, 0.468, 0.9004], ["Zn", 0.6701, 0.1713, 0.6225], ["N", 0.4784, 0.9883, 0.8128], ["O", 0.1373, 0.3301, 0.7984], ["Zr", 0.7568, 0.863, 0.8871], ["Zr", 0.1437, 0.9806, 0.6825], ["O", 0.104, 0.8842, 0.8462], ["O", 0.9186, 0.2586, 0.667], ["O", 0.3958, 0.3944, 0.783], ["O", 0.5281, 0.6854, 0.7272], ["Zr", 0.2734, 0.6911, 0.8752], ["Zn", 0.8268, 0.9945, 0.6226], ["Zn", 0.3469, 0.0089, 0.6164], ["N", 0.8493, 0.6667, 0.6089], ["Zn", 0.319, 0.5032, 0.9459], ["O", 0.6432, 0.3332, 0.9608], ["O", 0.3077, 0.136, 0.7552], ["N", 0.7193, 0.8844, 0.6619], ["Zn", 0.6077, 0.3568, 0.6591], ["N", 0.006, 0.2881, 0.8573], ["O", 0.8859, 0.6162, 0.8303], ["O", 0.5944, 0.4896, 0.7422]]}, "definitions": "The barrier for holes is the channel's valence edge less the insulator's, and that for electrons is the insulator's conduction edge less the channel's. By our own rule, the glass's valence edge passes over one filled level for every 20 anions, which in oxides usually puts it 0.2 to 0.7 eV under the highest, and with nitrogen can put it further. Its conduction edge passes over up to as many empty levels that are spread over fewer than ten atoms.", "run_times": ["r²SCAN and HSE06 on the channel's crystal (4 atoms): 11 s on 16 vCPUs (Intel Xeon).", "melt, quench and vibrations of the glass with PET-MAD, 6 runs (128 atoms): 3,413 to 4,188 s each on 4 vCPUs (AMD EPYC).", "r²SCAN relaxation of the glass in the DFT code, 6 runs (128 atoms): 223 to 521 s each on 16 vCPUs (AMD EPYC).", "levels of the glass in the DFT code, once with HSE06 and twice with dielectric-dependent PBE0, 6 runs (128 atoms): 466 to 621 s each on 16 vCPUs (AMD EPYC).", "melt and quench of the insulator on the channel with PET-MAD, 10 runs (310 atoms): 1,434 to 2,290 s each on 16 vCPUs (AMD EPYC).", "r²SCAN relaxation of the stack in the DFT code, 10 runs (400 atoms): 517 to 1,335 s each on 16 vCPUs (AMD EPYC, Intel Xeon)."]}